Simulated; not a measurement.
{"formula": "Rb2Na3Br5", "space_group": "C2/m", "property": "refractive index and optical absorption", "method": {"name": "r²SCAN+rVV10 by independent particles, moved to HSE06's gap, without excitons, local fields, phonons or spin–orbit coupling", "program": "dft", "known_error": "In our tests on 54 crystals with direct gaps over 1.2 eV, it missed the refractive index measured below the gap by 3% on average, while Abbe numbers were about a quarter too high, and absorption near the edge was often only half the measured."}, "notes": ["The onsets rest on HSE06's gap, which is too narrow in such halides, and leave out excitons, which lower a real edge and so take back part of that error. In our tests on five, that gap lay from 1.5 eV under the measured edge of absorption to 0.3 above it.", "The remaining notes are on the crystal's structure and ground state.", "The gap of a halide in r²SCAN+rVV10 is typically 25 to 35% too narrow, by our tests."], "caution": "Some of these results are doubtful; see the notes after them.", "structure": {"cell": {"a": 15.643, "b": 4.429, "c": 11.193, "beta": 125.27}, "sites": [["Rb", "4i", 0.1723, 0, 0.7679], ["Na", "2a", 0, 0, 0], ["Na", "4i", 0.3854, 0, 0.624], ["Br", "2d", 0, 0.5, 0.5], ["Br", "4i", 0.1937, 0, 0.3108], ["Br", "4i", 0.4149, 0, 0.0855]], "relaxed_in": "r²SCAN+rVV10", "starting_structure": "a calculated one from the Alexandria database"}, "values": {"refractive_index_at_long_wavelengths": 1.64, "electronic_permittivity": 2.7, "refractive_index_at_589_nm": 1.67, "birefringence_at_long_wavelengths": 0.006, "birefringence_at_589_nm": 0.006, "abbe_number": 37, "onset_of_direct_absorption_at_1_per_μm_eV": 5.34, "onset_above_band_gap_eV": 0.11, "onset_of_direct_absorption_at_10_per_μm_eV": 6.18, "direct_absorption_at_589_nm_per_μm": 0, "efficiency_of_an_ideal_solar_cell_0.5_μm_thick_by_direct_absorption_percent": 0.0}, "ground_state": {"method": "r²SCAN+rVV10", "program": "dft", "energy_above_hull_meV_per_atom": 24, "magnetic_order": "none"}, "notes_on_the_results": {"notes": ["Every transition is moved up by 0.62 eV, which makes the least direct gap 5.23 eV, as in HSE06. That is also its band gap.", "The transition across r²SCAN+rVV10's least direct gap, at Γ, is allowed: its Kane energy 2|p|²/m is 2.10 eV, as a mean over polarisations.", "Some polarisation reaches 1 per μm at 5.24 eV, and at 5.44 eV all of them do, a spread of 0.19 eV. The first polarisation lies perpendicular to the ab plane and the last along b, 90° apart.", "Up to 12 eV, the mean ε₂, smoothed by 0.1 eV, has peaks of 4.0 at 8.8 eV and 4.1 at 10.8 eV.", "Spin–orbit coupling, which is left out, narrows the least direct gap by 0.11 eV, and may move the onsets by as much."]}, "run_times": {"this_property": ["HSE06 single point with band energies (10 atoms, 24 k-points, bands at 5 k-points): 10 s on 16 vCPUs (AMD EPYC).", "r²SCAN+rVV10 single point with independent-particle optics (10 atoms, 60 k-points, 96 bands, k·p interpolation between the k-points): 27 s on 4 vCPUs (AMD EPYC).", "r²SCAN+rVV10 single point with independent-particle optics (10 atoms, 60 k-points, 1 k-point for the optics, 31 empty bands): 18 s on 4 vCPUs (AMD EPYC).", "Together these used 5.7 vCPU-minutes."]}}